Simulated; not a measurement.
{"formula": "MnGa2I6Cl2", "space_group": "C2/m", "property": "band gap", "method": {"name": "HSE06, without phonons or spin–orbit coupling, but for the values that name the coupling", "program": "dft", "known_error": "We have no test on such magnets, and in our tests on 44 magnetic insulators of 3d metals HSE06 missed the measured gap by 0.7 eV on average."}, "notes": ["Whether the gap is direct is judged in the zone of the magnetic cell, which is twice as large as the crystal's primitive cell and folds its bands.", "Excitations within a partly filled d shell can absorb light far below this gap.", "That is with the moments along c, and is only an estimate, since a magnet's band edges may be other states in the two methods.", "The remaining notes are on the crystal's structure and ground state.", "r²SCAN+U+rVV10 can choose the wrong magnetic order, or give one to a crystal that really has none."], "caution": "The crystal's structure or ground state is in some doubt; see the notes after the results.", "structure": {"cell": {"a": 12.976, "b": 9.809, "c": 6.333, "beta": 97.61}, "sites": [["Mn", "2a", 0, 0, 0], ["Ga", "4i", 0.1966, 0, 0.6339], ["I", "4i", 0.3894, 0, 0.7365], ["I", "8j", 0.1054, 0.2064, 0.7767], ["Cl", "4i", 0.1676, 0, 0.2766]], "relaxed_in": "r²SCAN+U+rVV10 (U = 1.7 eV on Mn)", "starting_structure": "a calculated one from the Open Quantum Materials Database"}, "values": {"band_gap_eV": 3.19, "gap_type": "indirect", "least_direct_gap_eV": 3.26, "band_gap_with_spin_orbit_eV": 3.02, "sizes_of_the_largest_moments_within_atomic_spheres_μB": {"Mn": 4.52}}, "ground_state": {"method": "r²SCAN+U+rVV10", "program": "dft", "energy_above_hull_meV_per_atom": 25, "band_gap_eV": 2.56, "band_gap_with_spin_orbit_eV": 2.4, "magnetic_order": "antiferromagnetic", "kind_of_order_is_decided_in_this_method": false}, "notes_on_the_results": {"notes": ["The gap with spin–orbit coupling is HSE06's, less the 0.17 eV that the coupling takes from the gap in r²SCAN+U+rVV10 on this structure.", "The remaining notes are on the crystal's structure and ground state.", "The magnetic order is undecided, since the lowest states are too close to rank with confidence.", "The ground state's band edges weren't searched for again with spin–orbit coupling, so its gap with that may be too wide."]}, "run_times": {"this_property": ["HSE06 single point with band energies (22 atoms, 16 k-points, bands at 3 k-points, spin-polarised): 91 s on 32 vCPUs (Intel Xeon)."]}}